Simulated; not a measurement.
{"material": "GaN with Zn on 25% of the cation sites and W on 8.33% of the cation sites, stress-free", "series": ["GaN with 3n Zn on cation sites and n W on cation sites, in a cell of 48 formula units, stress-free: the number n changes"], "method": "Plane-wave PAW DFT in our DFT code, with static nuclei, in a neutral periodic cell of 48 formula units, Ga32Zn12W4N48. Structures were searched with the learned potential PET-MAD, which also proposed the steps, and relaxed on r²SCAN+rVV10's forces at the k-point (¼, ¼, ¼). Values in r²SCAN, PBEsol and LDA are each relaxed again in that functional, on its own lattice, and HSE06's are single points on the r²SCAN+rVV10 structures. Energies, gaps and charges are taken on four k-points that include Γ, after a search for lower electronic states, which also tries spin in the main method, and in the others if the gap is narrow. A gap is between the last filled and the first empty level there, a defect's included. The smooth cutoff is centred at 570 eV, or 510 eV in HSE06. The cell's size and c/a are free, and it keeps its hexagonal or cubic shape. The cations are in one fixed quasi-random arrangement. Coordinations are Hoppe's effective ones, with their weighted bond lengths. The layered structure is the wurtzite's own cell, relaxed with each column's mean buckling held at zero, so it needn't be a minimum. Rock salt and zinc blende have a quasi-random arrangement of their own. Two cells' levels are lined up by the mean electrostatic potential at their N atoms. There is no vibrational, surface or interface energy.", "known_errors": ["The checks against measurements give mean differences, for r²SCAN+rVV10 unless another method is named. Our marks were set beforehand. A value's is in brackets, and changes between compositions or stresses have to be within 50% of their size, with 80% going the right way.", "The lattice constant a, against AlScN and GaScN films: 0.8% off on 13 values (mark 1%); the changes are 31% off; 9 of 9 go the right way. This met our marks.", "The ratio c/a, against AlScN, AlBN, GaScN and ZnMgO films: 0.9% off on 20 values (mark 1.5%); the changes are 33% off; 12 of 12 go the right way. This met our marks.", "The HSE06 gap, against AlScN, AlBN, AlYN and ZnMgO films: 12% off on 13 values (mark 10%); the changes are 39% off; 7 of 8 go the right way. This missed our marks.", "The dopant's share past which rock salt is lower than wurtzite, against where it first appears in films: 33% off on 4 values (mark 25%). This missed our marks. It's 49% against 35 to 40% in AlScN, 37% against 58% in ZnMgO, and 19% against 30% in AlCrN.", "Other dopants weren't checked, nor the effects of vacancies or strain.", "VASP's r²SCAN+rVV10 differs by 1% on 7 energies (of 339 meV per formula unit on average).", "In undoped crystals, on 33 energies (of 350 meV per formula unit on average), the differences from the RPA are 3% for r²SCAN+rVV10, 5% for r²SCAN, 9% for PBEsol, 6% for LDA and 4% for HSE06.", "A doped cell's stress-free phases are searched twice, the second time harder. So a lower form may remain.", "Another quasi-random arrangement of the dopants changed 36 energies between phases by 5% on average, and 27 meV per formula unit at most."], "doubts": ["Some of these results are doubtful; see the notes after them."], "energy_over_the_wurtzite_phase_meV_per_formula_unit": {"layered hexagonal (held flat)": {"r²SCAN+rVV10": 339.2, "r²SCAN": 347.2, "PBEsol": 318.0, "LDA": 326.9, "HSE06": 346.6, "methods_agree_on_the_sign": "yes"}, "rock salt": {"r²SCAN+rVV10": 608.9, "r²SCAN": 663.6, "PBEsol": 590.4, "LDA": 601.4, "HSE06": 664.5, "methods_agree_on_the_sign": "yes"}, "zinc blende": {"r²SCAN+rVV10": -41.7, "r²SCAN": -40.3, "PBEsol": -41.4, "LDA": -44.5, "HSE06": -36.9, "methods_agree_on_the_sign": "yes"}}, "lowest_of_these": {"r²SCAN+rVV10": "zinc blende", "r²SCAN": "zinc blende", "PBEsol": "zinc blende", "LDA": "zinc blende", "HSE06": "zinc blende"}, "changes": {"from": "GaN, stress-free", "the layered hexagonal (held flat) phase's energy over the wurtzite phase's, in meV per formula unit": {"r²SCAN+rVV10": -151.0, "r²SCAN": -148.2, "PBEsol": -150.1, "LDA": -160.1, "HSE06": -143.1, "methods_agree_on_the_sign": "yes"}, "the rock salt phase's energy over the wurtzite phase's, in meV per formula unit": {"r²SCAN+rVV10": -282.4, "r²SCAN": -283.5, "PBEsol": -270.1, "LDA": -279.2, "HSE06": -290.6, "methods_agree_on_the_sign": "yes"}, "the zinc blende phase's energy over the wurtzite phase's, in meV per formula unit": {"r²SCAN+rVV10": -55.4, "r²SCAN": -54.3, "PBEsol": -53.0, "LDA": -55.3, "HSE06": -55.8, "methods_agree_on_the_sign": "yes"}, "the wurtzite phase's gap, in eV": {"r²SCAN+rVV10": -1.97, "r²SCAN": -1.91, "PBEsol": -1.66, "LDA": -1.99, "HSE06": -2.14, "methods_agree_on_the_sign": "yes"}, "the wurtzite phase's last filled and first empty levels, in eV": {"HSE06": [1.41, -0.73]}}, "phases": {"wurtzite": {"search": "PET-MAD relaxed 51 starts, of which 51 kept this phase, and r²SCAN+rVV10 refined 2.", "r²SCAN+rVV10": {"a_A": 3.221, "c_A": 5.223, "c_over_a": 1.621, "mean_u": 0.3758, "least_and_most_buckling_of_a_column_A": [0.53, 0.72], "volume_per_cation_site_A3": 23.46, "by_element": {"Ga": {"coordination": 3.8, "bond_A": 1.94, "bader_charge_e": 1.66}, "W": {"coordination": 3.9, "bond_A": 1.874, "bader_charge_e": 2.46}, "Zn": {"coordination": 3.7, "bond_A": 2.008, "bader_charge_e": 1.12}, "N": {"coordination": 3.8, "bond_A": 1.951, "bader_charge_e": -1.59}}}, "r²SCAN": {"a_A": 3.23, "c_A": 5.236}, "PBEsol": {"a_A": 3.223, "c_A": 5.231}, "LDA": {"a_A": 3.191, "c_A": 5.183}, "gap_eV": {"r²SCAN+rVV10": 0.4, "r²SCAN": 0.45, "PBEsol": 0.23, "LDA": 0.14, "HSE06": 1.12}}, "layered hexagonal (held flat)": {"r²SCAN+rVV10": {"a_A": 3.338, "c_A": 4.735, "c_over_a": 1.418, "mean_u": 0.5, "least_and_most_buckling_of_a_column_A": [0.0, 0.0], "volume_per_cation_site_A3": 22.85, "by_element": {"Ga": {"coordination": 3.5, "bond_A": 1.942, "bader_charge_e": 1.68}, "W": {"coordination": 4.0, "bond_A": 1.917, "bader_charge_e": 2.49}, "Zn": {"coordination": 3.6, "bond_A": 2.02, "bader_charge_e": 1.15}, "N": {"coordination": 3.6, "bond_A": 1.954, "bader_charge_e": -1.62}}}, "r²SCAN": {"a_A": 3.341, "c_A": 4.774}, "PBEsol": {"a_A": 3.339, "c_A": 4.756}, "LDA": {"a_A": 3.308, "c_A": 4.706}, "gap_eV": {"r²SCAN+rVV10": 0.09, "r²SCAN": 0.08, "PBEsol": 0.07, "LDA": 0.05, "HSE06": 0.42}, "last_filled_and_first_empty_levels'_shifts_from_the_wurtzite_phase_eV": {"HSE06": [0.25, -0.45]}}, "rock salt": {"search": "PET-MAD relaxed 51 starts, of which 51 kept this phase, and r²SCAN+rVV10 refined 2.", "r²SCAN+rVV10": {"a_A": 4.266, "volume_per_cation_site_A3": 19.41, "by_element": {"Ga": {"coordination": 5.7, "bond_A": 2.102, "bader_charge_e": 1.74}, "Zn": {"coordination": 5.8, "bond_A": 2.189, "bader_charge_e": 1.21}, "W": {"coordination": 4.8, "bond_A": 1.977, "bader_charge_e": 2.6}, "N": {"coordination": 5.6, "bond_A": 2.108, "bader_charge_e": -1.68}}}, "r²SCAN": {"a_A": 4.283}, "PBEsol": {"a_A": 4.277}, "LDA": {"a_A": 4.232}, "gap_eV": {"r²SCAN+rVV10": 1.27, "r²SCAN": 1.41, "PBEsol": 1.07, "LDA": 0.94, "HSE06": 2.05}, "last_filled_and_first_empty_levels'_shifts_from_the_wurtzite_phase_eV": {"HSE06": [-0.76, 0.16]}}, "zinc blende": {"search": "PET-MAD relaxed 51 starts, of which 51 kept this phase, and r²SCAN+rVV10 refined 2.", "r²SCAN+rVV10": {"a_A": 4.538, "volume_per_cation_site_A3": 23.37, "by_element": {"Ga": {"coordination": 3.9, "bond_A": 1.943, "bader_charge_e": 1.65}, "Zn": {"coordination": 3.7, "bond_A": 2.009, "bader_charge_e": 1.11}, "W": {"coordination": 4.0, "bond_A": 1.873, "bader_charge_e": 2.48}, "N": {"coordination": 3.8, "bond_A": 1.952, "bader_charge_e": -1.58}}}, "r²SCAN": {"a_A": 4.55}, "PBEsol": {"a_A": 4.543}, "LDA": {"a_A": 4.499}, "gap_eV": {"r²SCAN+rVV10": 1.04, "r²SCAN": 1.07, "PBEsol": 0.81, "LDA": 0.74, "HSE06": 1.84}, "last_filled_and_first_empty_levels'_shifts_from_the_wurtzite_phase_eV": {"HSE06": [-0.49, 0.23]}}}, "r²SCAN+rVV10_structure_of_the_wurtzite_phase": {"cell_A": [[9.663, 0.0, 0.0], [0.0, 11.157, 0.0], [0.0, 0.0, 10.445]], "fractional_positions": {"Ga": "0.0070 0.0007 0.0034; 0.1596 0.2522 0.9967; 0.9917 0.1615 0.2521; 0.0012 0.9978 0.4981; 0.1647 0.2448 0.4930; 0.9926 0.1615 0.7526; 0.1602 0.4220 0.7565; 0.0022 0.6788 0.2550; 0.1660 0.9143 0.2541; 0.9934 0.5052 0.4997; 0.0027 0.6707 0.7539; 0.1543 0.9081 0.7543; 0.3381 0.1613 0.2540; 0.5076 0.4164 0.2502; 0.5039 0.2500 0.4812; 0.3237 0.5079 0.9977; 0.4997 0.7368 0.0067; 0.4924 0.9102 0.2537; 0.4999 0.7480 0.4985; 0.5059 0.9124 0.7442; 0.8365 0.2550 0.0045; 0.6688 0.1714 0.2499; 0.6677 0.9962 0.4946; 0.8336 0.2524 0.4982; 0.6795 0.1601 0.7467; 0.8387 0.4165 0.7531; 0.6756 0.5067 0.0033; 0.8419 0.9094 0.2522; 0.6695 0.5040 0.4892; 0.8335 0.7475 0.4969; 0.6670 0.6766 0.7525; 0.8349 0.9129 0.7417", "W": "0.1657 0.4150 0.2498; 0.3314 0.1656 0.7451; 0.5020 0.4156 0.7491; 0.6673 0.9993 0.9985", "Zn": "0.9962 0.5055 0.9952; 0.1617 0.7488 0.0033; 0.1684 0.7513 0.4988; 0.3261 0.9865 0.0080; 0.4995 0.2506 0.0071; 0.3326 0.9938 0.4886; 0.3326 0.6823 0.2575; 0.3427 0.5080 0.4927; 0.3304 0.6832 0.7549; 0.8266 0.4179 0.2533; 0.8370 0.7377 0.0070; 0.6656 0.6691 0.2525", "N": "0.9995 0.0020 0.1876; 0.1639 0.2499 0.1880; 0.9973 0.1680 0.4392; 0.1605 0.4128 0.4306; 0.9967 0.0018 0.6875; 0.1664 0.2450 0.6878; 0.9977 0.1687 0.9384; 0.1707 0.4122 0.9379; 0.0156 0.4985 0.1952; 0.1618 0.7549 0.1926; 0.9938 0.6629 0.4382; 0.1595 0.9235 0.4365; 0.0011 0.4979 0.6869; 0.1604 0.7528 0.6894; 0.9985 0.6660 0.9321; 0.1603 0.9228 0.9334; 0.3334 0.0021 0.1946; 0.4991 0.2478 0.1940; 0.3340 0.1738 0.4415; 0.5091 0.4135 0.4376; 0.3353 0.0067 0.7001; 0.5039 0.2456 0.6920; 0.3264 0.1712 0.9195; 0.4973 0.4191 0.9253; 0.3283 0.4834 0.1863; 0.5016 0.7569 0.1840; 0.3389 0.6701 0.4435; 0.5076 0.9154 0.4371; 0.3402 0.4801 0.6936; 0.5053 0.7544 0.6867; 0.3375 0.6644 0.9423; 0.5132 0.9187 0.9347; 0.6691 0.0014 0.1791; 0.8337 0.2452 0.1870; 0.6700 0.1641 0.4377; 0.8332 0.4157 0.4472; 0.6680 0.0005 0.6852; 0.8342 0.2507 0.6885; 0.6683 0.1601 0.9358; 0.8250 0.4115 0.9355; 0.6608 0.4975 0.1824; 0.8373 0.7519 0.1933; 0.6674 0.6668 0.4476; 0.8340 0.9177 0.4384; 0.6610 0.4983 0.6914; 0.8337 0.7500 0.6870; 0.6624 0.6643 0.9341; 0.8274 0.9313 0.9345"}}, "notes_on_the_results": {"doubts": ["In r²SCAN+rVV10 the layered phase has almost no gap, for which these k-points are few."]}, "run_times": ["one phase's search with PET-MAD, and its r²SCAN+rVV10 relaxations in our DFT code, 6 runs (96 atoms): 126 to 279 s each on 8 vCPUs (AMD EPYC 9755, Intel Xeon).", "one route's r²SCAN+rVV10 relaxations and elastic bands in our DFT code, with starts and steps from PET-MAD (96 atoms): 855 s on 8 vCPUs (AMD EPYC 9755).", "r²SCAN+rVV10 single points in our DFT code, with a search for lower electronic states and Bader charges (96 atoms): 2,805 s on 8 vCPUs (AMD EPYC 9755).", "the phases, bands and saddle relaxed again in r²SCAN, in our DFT code, with steps from PET-MAD (96 atoms): 835 s on 8 vCPUs (AMD EPYC 9755).", "r²SCAN single points in our DFT code, with a search for lower electronic states (96 atoms): 2,317 s on 8 vCPUs (AMD EPYC 9755).", "the phases, bands and saddle relaxed again in PBEsol, in our DFT code, with steps from PET-MAD (96 atoms): 525 s on 8 vCPUs (AMD EPYC 9755).", "PBEsol single points in our DFT code, with a search for lower electronic states (96 atoms): 908 s on 8 vCPUs (AMD EPYC 9755).", "the phases, bands and saddle relaxed again in LDA, in our DFT code, with steps from PET-MAD (96 atoms): 494 s on 8 vCPUs (AMD EPYC 9755).", "LDA single points in our DFT code, with a search for lower electronic states (96 atoms): 1,175 s on 8 vCPUs (AMD EPYC 9755).", "HSE06 single points in our DFT code, with a search for lower electronic states (96 atoms): 195 s on one H100."]}